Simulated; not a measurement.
{"formula": "Ba3CrN4", "space_group": "Pnma", "property": "band gap", "method": {"name": "HSE06, without phonons or spin–orbit coupling, but for the values that name the coupling", "program": "dft", "known_error": "In our tests on eight compounds of Cr, Fe, Co or Ni without moments, HSE06's gap was always wider than the measured one, by 0.5 to 2.3 eV, about as much as it lay above plain r²SCAN's."}, "values": {"band_gap_eV": 2.65, "gap_type": "direct", "valence_top_at": "Γ", "conduction_bottom_at": "Γ", "least_direct_gap_eV": 2.65, "band_gap_with_spin_orbit_eV": 2.65}, "structure": {"cell": {"a": 7.75, "b": 9.554, "c": 7.903}, "sites": [["Ba", "4c", 0.1542, 0.25, 0.0813], ["Ba", "8d", 0.0493, 0.5451, 0.2829], ["Cr", "4c", 0.2212, 0.25, 0.516], ["N", "4c", 0.014, 0.25, 0.4343], ["N", "4c", 0.2083, 0.25, 0.7381], ["N", "8d", 0.1698, 0.5986, 0.9558]], "relaxed_in": "r²SCAN", "starting_structure": "a calculated one from the Alexandria database"}, "ground_state": {"method": "r²SCAN", "program": "dft", "energy_above_hull_meV_per_atom": 27, "band_gap_eV": 1.91, "magnetic_order": "none"}, "notes_on_the_results": {"notes": ["Spin–orbit coupling doesn't change the gap in r²SCAN on this structure, and so is taken not to change HSE06's.", "The remaining notes are on the crystal's structure and ground state.", "The crystal lies 27 meV per atom above another structure of this formula, one built by analogy with a form of Sr₃CrN₄, in space group Pbca."]}, "run_times": {"this_property": ["HSE06 single point with band energies (32 atoms, 3×3×3 k-mesh, bands at 7 k-points): 46 s on 32 vCPUs (AMD EPYC).", "r²SCAN+SOC single point with band energies (32 atoms, 3×3×3 k-mesh, with a search for the band edges over many further k-points): 47 s on 16 vCPUs (AMD EPYC).", "Together these used 37 vCPU-minutes.", "Of these, the runs added for a study of the band edges with spin–orbit coupling (methods run: r²SCAN+SOC) used 13 vCPU-minutes.", "A calculation may also rest on runs that weren't added for it."]}}